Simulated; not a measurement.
{"formula": "Cd2SiAs4", "space_group": "Pnma", "property": "point defect", "of": {"defect": "Te on As's site", "site": ["As", "4c", 0.1049, 0.25, 0.9625]}, "method": {"name": "r²SCAN supercell at one k-point, searched from several starting structures in PBEsol, corrected for its size, and set against HSE06's band edges", "program": "VASP 6.6.1, with our DFT code for the band edges and the permittivity, and pydefect 0.10.1 for the correction"}, "notes": ["Charges from +1 to −1 were calculated, in a supercell of 56 atoms whose images lie 10.4 Å apart. There, at one mean-value k-point, away from Γ, VASP relaxed twelve defect structures with PBEsol, and then, with r²SCAN, the best at each charge that the defect held. A relaxation stops, often at its first step in the second functional, once it is predicted to gain under 4 meV more in the first or 8 meV in the second, and that gain is counted. One that runs out of steps may have up to 50 meV left. The size correction (after Kumagai and Oba) uses a static permittivity of 15.3 to 17.7 by axis. Of three sites it is on the one that is lowest at a charge of +1, by 0.25 and 0.49 eV in PBEsol. Its other charges were started only there, and on another site its levels may differ.", "Only the nearest neighbours are listed, so longer bonds may be left out."], "caution": "Some of these results are doubtful; see the notes after them.", "values": {"host_band_gap_eV": 0.77, "stable_charges": [1, 0], "further_charges_may_be_stable": true, "transition_levels": [{"charges": "+1/0", "above_valence_band_eV": 0.76, "below_conduction_band_eV": 0.02, "kind": "shallow donor"}], "formation_energy_with_fermi_level_at_valence_band_top_eV": {"+1": 0.72, "0": 1.48}, "formation_energy_with_fermi_level_in_mid_gap_eV": 1.11, "growth_for_these_energies": {"favours_the_defect": "most", "chemical_potentials_from_elements_at_0_K_eV": {"Te": -0.69, "As": 0.0}, "in_equilibrium_with": ["the phases into which the crystal would decompose, in its place", "elemental As", "solid CdAs₂ from the Materials Project", "solid CdTe from the Materials Project"]}}, "structure": {"cell": {"a": 7.279, "b": 7.362, "c": 12.652}, "sites": [["Cd", "8d", 0.0986, 0.0158, 0.13], ["Si", "4c", 0.4187, 0.25, 0.9195], ["As", "4c", 0.1049, 0.25, 0.9625], ["As", "4c", 0.1099, 0.25, 0.4264], ["As", "8d", 0.0389, -0.005, 0.673]], "relaxed_in": "r²SCAN", "starting_structure": "a guess, made by putting other elements into another crystal's structure, and relaxing or resizing it with learned potentials"}, "ground_state": {"method": "r²SCAN", "program": "our DFT code", "energy_above_hull_meV_per_atom": 6, "magnetic_order": "none"}, "notes_on_the_results": {"notes": ["Aligned by the mean electrostatic potential, HSE06's valence-band top lies 0.13 eV below r²SCAN's, and its conduction-band bottom 0.14 eV above r²SCAN's, whose gap is 0.50 eV with the supercell's settings. Unless it is said below, a deep level stays put while those edges move, so its depth changes by that edge's shift.", "The level (+1/0) is shallow: no deeper state of its electron was found by a search that began in PBEsol, and a hydrogen-like model with a calculated band mass of 0.32 free-electron masses binds it by roughly 0.016 eV.", "At a charge of +1, it has 1 Si at 2.56 Å and 4 Cd at 2.93 to 2.95 Å, where As had 1 Si at 2.35 Å and 4 Cd at 2.73 Å.", "These energies put the crystal 6 meV per atom above its competing phases of other formulas, which is within the functional's error, so it is taken as level with them, which narrows the chemical potentials' range or fixes them.", "At a charge of −1 the extra electrons spread widely from each of the search's usual starting structures that settled in PBEsol, whose conduction band lies too low. So four distorted starting structures were relaxed again at a k-point where that band lies 0.40 eV higher. None gave a settled structure with those electrons localised in the gap. A DX centre isn't ruled out.", "The remaining notes are on the crystal's structure and ground state.", "At its size, the gap in r²SCAN is typically 20 to 40% too narrow, by our tests, and can be under half the real one."], "on_the_method": {"known_error": "Twenty donors' levels were 0.15 eV from measured ones on average, but the seven deeper than 0.1 eV were 0.4 off and the worst 1.4; formation energies were 0.5 eV off for Schottky and Frenkel pairs, nearly all in halides, and a like calculation of neutral oxygen vacancies was 0.8 eV off."}}, "run_times": {"this_property": ["Our DFT code, r²SCAN single point (28 atoms, 18 k-points): 19 s on 4 vCPUs (Intel Xeon).", "Our DFT code, HSE06 single point with band energies (28 atoms, 24 k-points, bands at 4 k-points): 5.4 min on 32 vCPUs (Intel Xeon).", "Our DFT code, r²SCAN single point with band energies (28 atoms, 32 k-points, bands at 4 k-points): 17 s on 16 vCPUs (Intel Xeon).", "Our DFT code, r²SCAN DFPT Γ-point phonons, permittivity and Born charges with their ground state (28 atoms, 36 k-points, 144-point k-mesh for the density and further k-points of its own for the field's response): 10 min on 16 vCPUs (Intel Xeon).", "pydefect, finite-size charge corrections, 11 runs: 2 to 3 s each on 4 vCPUs (AMD EPYC), summing to 28 s.", "Its runs, timed or not, include those on the perfect crystal, and any on an element, but not those behind its hull of competing phases."]}}